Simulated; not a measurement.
{"formula": "NiMnVS4", "space_group": "Imma", "property": "a calculation that gave no result", "of": {"calculation": "magnetocrystalline anisotropy", "settings": {"functional": "r2SCAN", "self-consistent": false}}, "method": {"name": "magnetocrystalline anisotropy, for the crystal as relaxed in r²SCAN", "program": "dft"}, "notes": ["The remaining notes are on the crystal's structure and ground state.", "Without a U, r²SCAN can turn an insulating sulfide or selenide with moments into a metal, as r²SCAN did GaV₄S₈ in our tests, though most such metals had no gap in HSE06 either.", "r²SCAN can give a metal moments that are too large, or that the real one lacks, and can choose the wrong order."], "structure": {"cell": {"a": 6.773, "b": 7.013, "c": 9.896}, "sites": [["Ni", "4e", 0, 0.25, 0.6274], ["Mn", "4a", 0, 0, 0], ["V", "4c", 0.25, 0.25, 0.25], ["S", "8h", 0, 0.0081, 0.2447], ["S", "8i", 0.2444, 0.25, 0.0068]], "relaxed_in": "r²SCAN", "starting_structure": "a calculated one from the Alexandria database"}, "ground_state": {"method": "r²SCAN", "program": "dft", "energy_above_hull_meV_per_atom": 0, "magnetic_order": "ferrimagnetic"}, "notes_on_the_results": {"notes": ["The anisotropy is not settled, since the spins' response to spin–orbit coupling comes out unstable. An unstable response may be the method's fault, or the calculated collinear order may be no minimum."]}, "run_times": {"this_calculation": ["r²SCAN single point with force-theorem magnetic anisotropy, stopped by an error, 3 runs (14 atoms, 6×6×6 k-mesh, spin-polarised): 58 s to 2.3 min each on 16 vCPUs (AMD EPYC), summing to 4.5 min."]}}